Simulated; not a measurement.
{"formula": "Ca2YNbO6", "space_group": "Pc", "property": "spin–orbit splittings at the band edges", "method": {"name": "r²SCAN with spin–orbit coupling", "program": "dft", "known_error": "In our tests on 11 semiconductors with no atom heavier than tellurium, r²SCAN's split-off energies were typically 5% under the measured ones (in Carrier and Wei, arXiv:cond-mat/0403409), while its gaps are usually too narrow, and its spin splittings have had only one test against measurement (Sakano et al., arXiv:1205.3005)."}, "notes": ["The bands, and so the gap, were made self-consistent with spin–orbit coupling, with no atom moved.", "Coordinates of k are in the reciprocal axes of the conventional cell.", "The remaining notes are on the crystal's structure and ground state.", "In a wide-gap oxide of Ti, V, Nb, Ta, Mo or W, the gap in r²SCAN is typically 0 to 15% below the measured edge of absorption, by our tests."], "caution": "The crystal's structure or ground state is in some doubt; see the notes after the results.", "values": {"r²SCAN_gap_without_the_coupling_eV": 4.29, "r²SCAN_gap_with_the_coupling_eV": 4.28, "valence_top_at": "zone-boundary point k = (0.5, 0, 0)", "conduction_bottom_at": "near k = (0.48, 0.5, −0.56)", "valence_spin_splitting_meV": 0, "valence_spin_splitting_coefficient_α_eV_Å": "under 0.05", "conduction_spin_splitting_meV": 18, "conduction_spin_splitting_coefficient_α_eV_Å": 0.29}, "structure": {"cell": {"a": 5.54, "b": 5.837, "c": 9.735, "beta": 124.07}, "sites": [["Ca", "2a", 0, 0.1966, 0], ["Ca", "2a", 0.2326, 0.2496, 0.7476], ["Y", "2a", 0.4554, 0.3074, 0.4831], ["Nb", "2a", 0.7357, 0.2421, 0.2506], ["O", "2a", 0.0032, 0.4867, 0.8366], ["O", "2a", 0.0937, 0.067, 0.3165], ["O", "2a", 0.3945, 0.4101, 0.2111], ["O", "2a", 0.515, 0.0568, 0.6774], ["O", "2a", 0.6236, 0.3193, 0.0247], ["O", "2a", 0.8294, 0.1813, 0.4822]], "relaxed_in": "r²SCAN", "starting_structure": "a guess, made by putting other elements into another crystal's structure, and relaxing or resizing it with learned potentials"}, "ground_state": {"method": "r²SCAN", "program": "dft", "energy_above_hull_meV_per_atom": 21, "magnetic_order": "none"}, "notes_on_the_results": {"notes": ["Without the coupling, neither edge is a threefold level that lies clear of the other bands, so no split-off energy is given.", "Spins at the valence edge: the band's two branches lie within 1 meV of each other. Near the zone-boundary point k = (0.5, 0, 0) they have no splitting that is linear in k, or one with a coefficient under 0.05 eV Å. The fit gives about 0.009, which is too small to be resolved here.", "Spins at the conduction edge: the band's two branches lie 18 meV apart. The edge lies 0.069 Å⁻¹ from the zone-boundary point k = (0.5, 0.5, −0.5), where time reversal makes them meet, and 8.8 meV lower than the band there. Near that point they part by 2αk, with a linear coefficient α of 0.29 eV Å roughly along [3 0 2] and next to nothing across it. The spins keep mostly to one axis, along [0 1 0]. Their component along it makes up 100% of their squared length, with each direction of k weighted by its splitting squared. Rashba's pattern makes up 50% of the spins' squared length, with the same weights.", "The remaining notes are on the crystal's structure and ground state.", "Another structure of this formula, one from the Materials Project in space group P2_1/c, lies 11 meV per atom below the crystal."]}, "run_times": {"this_property": ["r²SCAN+SOC single point with band energies (20 atoms, 36 k-points, with a search for the band edges over many further k-points): 67 s on 16 vCPUs (AMD EPYC)."]}}